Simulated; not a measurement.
{"formula": "Pt6AuIn", "space_group": "P4/mmm", "property": "relaxed structure and formation energy", "method": {"name": "r²SCAN", "program": "our DFT code", "known_error": "On alloys and other crystals with few anions or none in our tests, it missed measured formation enthalpies by 0.05 eV per atom and volumes by 1.5% on average. Its competing phases and elements may have used any of our builds. Put on one zero, their energies agreed within 0.13 meV per atom in nine of ten, but about one magnetic run in fifty ended in another state."}, "notes": ["A learned potential took the relaxation's first steps, and DFT finished it. No distortion of lower symmetry was looked for, except any that an order of spins or orbitals brings, so the crystal may be unstable against one.", "The values with spin–orbit coupling rest on a further run, with no atom moved. All the others leave it out. In our tests on six compounds, our DFT code and VASP differed by 0.01 eV per atom on average in the coupling's effect on the formation energy.", "The hull is built from a list of measured and predicted phases of these elements, in the same method. Most of those were relaxed by a learned potential and then loosely by DFT, which in a few left the potential's cell as it was.", "In our tests the cohesive energies of 22 transition metals missed by 0.4 eV per atom on average, and a compound carries its elements' errors in proportion.", "The states at the Fermi level are averaged over about 0.1 eV.", "A label such as Pt1 counts that element's sites, in the structure's order.", "The formation energy is relative to fcc Pt, fcc Au and tetragonal In.", "Our list of phases has no other structure of this formula, so none was compared."], "values": {"formation_energy_eV_per_atom": -0.181, "energy_above_hull_meV_per_atom": 36, "cohesive_energy_eV_per_atom": 5.17, "band_gap_eV": 0.0, "states_at_fermi_level_per_eV_per_atom": 0.94, "unenhanced_sommerfeld_coefficient_mJ_per_K2_per_mol_of_atoms": 2.21, "density_g_per_cm3": 19.25, "volume_Å3_per_atom": 15.98, "magnetic_order": "none", "formation_energy_with_spin_orbit_eV_per_atom": -0.164, "band_gap_with_spin_orbit_eV": 0.0, "states_at_fermi_level_with_spin_orbit_per_eV_per_atom": 0.84, "dimensions_of_bonding": 3, "is_polar": false, "nearest_neighbours_Å": {"Pt–Au": 2.82, "Pt–In": 2.82, "Pt–Pt": 2.82}, "neighbours": {"Pt1": "4 Au at 2.82 Å and 8 Pt at 2.83 Å [cuboctahedron]", "Pt2": "4 In at 2.82 Å and 8 Pt at 2.83 Å [cuboctahedron]", "Pt3": "8 Pt (4 at 2.82 and 4 at 2.83 Å), 2 In at 2.83 Å and 2 Au at 2.83 Å [cuboctahedron]", "Au": "12 Pt (4 at 2.82 and 8 at 2.83 Å) [cuboctahedron]", "In": "12 Pt (4 at 2.82 and 8 at 2.83 Å) [cuboctahedron]"}, "shortest_distances_of_other_pairs_Å": {"Au–Au": 3.99, "In–In": 3.99}, "lowest_mixture_of_other_formulas": [{"formula": "Pt3In", "space_group": "Pm-3m", "share_of_atoms": 0.5, "formation_energy_eV_per_atom": -0.433, "structure_is_from": "the Materials Project"}, {"formula": "Pt", "share_of_atoms": 0.375}, {"formula": "Au", "share_of_atoms": 0.125}], "energy_above_that_mixture_meV_per_atom": 36}, "structure": {"cell": {"a": 3.99, "c": 8.032}, "sites": [["Pt", "1a", 0, 0, 0], ["Pt", "1b", 0, 0, 0.5], ["Pt", "4i", 0, 0.5, 0.2507], ["Au", "1c", 0.5, 0.5, 0], ["In", "1d", 0.5, 0.5, 0.5]], "relaxed_in": "r²SCAN", "before_relaxation": {"source": "a calculated one from the Alexandria database", "space_group": "P4/mmm", "cell": {"a": 4.027, "c": 8.088}, "sites": [["Pt", "1a", 0, 0, 0], ["Pt", "1b", 0, 0, 0.5], ["Pt", "4i", 0, 0.5, 0.2505], ["Au", "1c", 0.5, 0.5, 0], ["In", "1d", 0.5, 0.5, 0.5]]}}, "notes_on_the_results": {"notes": ["No lower state came from starting with parallel or opposed spins."]}, "run_times": {"relaxation_and_ground_state": ["The learned potential PET-MAD, first guess at the structure, which DFT may not use (8 atoms): 9 s on 4 vCPUs (AMD EPYC).", "Our DFT code, r²SCAN single point, 12 runs (8 atoms): from 8 s (64 k-points, spin-polarised) to 23 s (294 k-points, spin-polarised, light settings) on 4 vCPUs (AMD EPYC), summing to 2.9 min.", "Our DFT code, r²SCAN relaxation (8 atoms, 294 k-points, 5 steps): 15 s on 4 vCPUs (AMD EPYC).", "Our DFT code, r²SCAN relaxation (8 atoms, 648 k-points, 4 steps): 8 s on 16 vCPUs (AMD EPYC).", "Our DFT code, r²SCAN single point with band energies (8 atoms, 384 k-points, bands at 164 k-points): 17 s on 4 vCPUs (AMD EPYC).", "Our DFT code, r²SCAN single point with density of states (8 atoms, 144 k-points, 1,152-point k-mesh for the density of states): 14 s on 4 vCPUs (AMD EPYC).", "Our DFT code, r²SCAN+SOC single point with density of states (8 atoms, 144 k-points, 1,152-point k-mesh for the density of states): 18 s on 16 vCPUs (AMD EPYC).", "Together these used 22 vCPU-minutes."]}}